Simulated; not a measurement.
{"material": "Bi(0001) on NiSi(011) (MnP structure)", "family": "metal films on silicides and a germanide", "design": {"metal": "Bi(0001)", "substrate": "NiSi(011)"}, "interface": "Bi(0001) on NiSi(011) (MnP structure)", "metal_structure": "α-arsenic", "model": "A clean film on a clean face, at 0 K. It is strained to a common cell with at least six of its atoms to a layer, and never to a smaller one or a multiple of that, even where the two lattices match, so it usually meets the face at many different sites. The work of adhesion is the work to part them, or twice the metal's surface energy if that is less. The contact angle follows from it by the Young–Dupré equation.", "method": "r²SCAN+rVV10 with PAW at 450 eV, in the DFT code. The learned potential PET-MAD searched for the face's reconstruction and the film's placing, and DFT relaxed the lowest that it found, with the ceramic's lower half held and the film's outer layers rigid. There is no dipole correction. Each material's crystal and surface energy, and an insulator's band edges, were calculated once beforehand, and aren't among this design's timed runs.", "check_against_measurements": {"summary": "No measurement of wetting was found for these crystals, so the values are unchecked. On insulating oxides and halides, the same method's changes were 0.73 J/m² off, against 0.84 for predicting none.", "properties": {}}, "known_limit": "The work to part is the strained film's, while the metal's surface energy is the unstrained one. The contact angle, the cap on the work of adhesion and any interface energy therefore mix the two, and may be biased where the strain changes the film's area by over 5%, as it does in this cell. The size of that bias wasn't calculated.", "warnings": ["There is no spin–orbit coupling, which weakens the bonds of metallic bismuth, and lowers the conduction edge of a compound of lead or bismuth."], "work_of_adhesion_J_per_m2": 0.62, "work_to_part_J_per_m2": 1.03, "work_to_part_before_sides_relax_J_per_m2": 1.36, "work_to_part_by_PET_MAD_J_per_m2": 0.77, "given_back_as_sides_relax_J_per_m2": {"film": 0.31, "ceramic": 0.02}, "contact_angle_degrees": 0, "metal_surface_energy_J_per_m2": 0.31, "ceramic_surface_energy_mean_of_both_faces_J_per_m2": 1.97, "first_layer_above_highest_ceramic_atom_angstrom": 2.08, "first_layer_to_nearest_ceramic_atom": {"Bi–Si": {"least_angstrom": 2.68, "mean_angstrom": 2.78, "film_atoms": 7, "film_atoms_near_the_least": 6, "near_means_within_angstrom": 0.35}, "Bi–Ni": {"least_angstrom": 2.82, "mean_angstrom": 3.34, "film_atoms": 7, "film_atoms_near_the_least": 3, "near_means_within_angstrom": 0.35}}, "in_the_top_angstrom_of_a_cell_of_the_bare_face": "2 Si and 4 Ni", "area_angstrom2": 132.3, "film_principal_strains": [0.0551, 0.0118], "angle_as_laid_between_film_shortest_in_plane_bond_and_face_shortest_repeat_degrees": 22.9, "k_mesh": [3, 2, 1], "crystals": ["NiSi is indexed in Pnma, with a = 5.106 Å, b = 3.337 Å, c = 5.549 Å, as DFT relaxed it. It started from the Crystallography Open Database's entry 2300558, which PET-MAD relaxed first.", "Bi is indexed in R-3m, with a = 4.521 Å, c = 12.034 Å, as DFT relaxed it. It started from the Crystallography Open Database's entry 9009658, which PET-MAD relaxed first."], "structure_relaxed_by_PET_MAD": {"cell_angstrom": [[5.106, 6.475, 0.0], [-10.213, 12.95, 0.0], [0.0, 0.0, 30.251]], "elements": ["Si", "Si", "Si", "Si", "Si", "Si", "Si", "Si", "Ni", "Ni", "Ni", "Ni", "Ni", "Ni", "Ni", "Ni", "Ni", "Ni", "Ni", "Ni", "Ni", "Ni", "Ni", "Ni", "Si", "Si", "Si", "Si", "Si", "Si", "Si", "Si", "Si", "Si", "Si", "Si", "Si", "Si", "Si", "Si", "Ni", "Ni", "Ni", "Ni", "Ni", "Ni", "Ni", "Ni", "Ni", "Ni", "Ni", "Ni", "Ni", "Ni", "Ni", "Ni", "Si", "Si", "Si", "Si", "Si", "Si", "Si", "Si", "Si", "Si", "Si", "Si", "Si", "Si", "Si", "Si", "Ni", "Ni", "Ni", "Ni", "Ni", "Ni", "Ni", "Ni", "Ni", "Ni", "Ni", "Ni", "Ni", "Ni", "Ni", "Ni", "Si", "Si", "Si", "Si", "Si", "Si", "Si", "Si", "Bi", "Bi", "Bi", "Bi", "Bi", "Bi", "Bi", "Bi", "Bi", "Bi", "Bi", "Bi", "Bi", "Bi", "Bi", "Bi", "Bi", "Bi", "Bi", "Bi", "Bi", "Bi", "Bi", "Bi", "Bi", "Bi", "Bi", "Bi", "Bi", "Bi", "Bi", "Bi", "Bi", "Bi", "Bi", "Bi", "Bi", "Bi", "Bi", "Bi", "Bi", "Bi"], "positions_angstrom": [[-1.682, 9.286, 5.5], [-6.788, 9.286, 5.5], [-6.788, 15.76, 5.5], [-1.682, 2.811, 5.5], [-0.868, 12.524, 5.501], [-5.974, 12.524, 5.501], [4.239, 6.049, 5.501], [-0.868, 6.049, 5.501], [-5.103, 7.994, 6.281], [-5.103, 14.469, 6.281], [0.003, 1.52, 6.281], [0.003, 7.994, 6.281], [-2.553, 11.231, 6.278], [-7.66, 11.231, 6.278], [2.553, 4.756, 6.278], [-2.553, 4.756, 6.278], [-0.064, 10.596, 6.485], [-5.17, 10.596, 6.485], [-5.17, 17.071, 6.485], [-0.064, 4.122, 6.485], [-2.487, 7.359, 6.486], [-2.487, 13.834, 6.486], [-7.593, 13.834, 6.486], [2.62, 7.359, 6.486], [-4.177, 12.526, 7.211], [-9.283, 12.526, 7.211], [0.93, 6.051, 7.211], [-4.177, 6.051, 7.211], [-3.479, 9.289, 7.211], [-3.479, 15.764, 7.211], [1.627, 2.815, 7.211], [1.627, 9.289, 7.211], [-1.606, 10.757, 8.248], [-6.713, 10.757, 8.248], [-6.713, 17.232, 8.248], [-1.606, 4.282, 8.248], [-0.946, 7.519, 8.248], [-0.946, 13.994, 8.248], [-6.053, 13.994, 8.248], [4.16, 7.519, 8.248], [-5.066, 9.448, 8.989], [-5.066, 15.923, 8.989], [0.041, 2.973, 8.989], [0.041, 9.448, 8.989], [-2.594, 12.686, 8.989], [-7.7, 12.686, 8.989], [2.513, 6.211, 8.989], [-2.594, 6.211, 8.989], [-0.04, 12.129, 9.331], [-5.148, 12.123, 9.315], [-5.137, 18.601, 9.338], [-0.041, 5.657, 9.327], [-2.511, 8.894, 9.319], [-2.521, 15.365, 9.34], [-7.622, 15.361, 9.332], [2.601, 8.898, 9.321], [-4.161, 7.573, 10.053], [-4.169, 14.035, 10.119], [-9.263, 14.039, 10.108], [0.944, 7.578, 10.048], [-3.501, 10.812, 10.063], [-3.506, 17.278, 10.101], [1.602, 4.332, 10.065], [1.599, 10.806, 10.075], [-0.91, 9.071, 11.129], [-6.009, 9.07, 11.131], [-6.029, 15.554, 11.11], [-0.898, 2.593, 11.141], [-1.615, 12.316, 11.11], [-6.726, 12.323, 11.138], [3.478, 5.841, 11.071], [-1.632, 5.827, 11.127], [-5.028, 11.011, 11.821], [-5.05, 17.5, 11.915], [0.076, 4.539, 11.825], [0.073, 11.0, 11.883], [-2.619, 7.773, 11.794], [-2.612, 14.259, 11.862], [-7.72, 14.25, 11.881], [2.49, 7.775, 11.768], [-2.532, 10.366, 12.024], [-7.633, 10.381, 12.072], [2.567, 3.901, 12.025], [-2.538, 3.892, 12.041], [-0.003, 7.137, 12.026], [-5.102, 7.134, 12.038], [-5.121, 13.643, 12.16], [-0.013, 0.654, 12.118], [-4.198, 9.09, 12.902], [-4.252, 15.61, 12.9], [0.893, 2.631, 12.894], [0.914, 9.069, 12.857], [-3.412, 12.326, 12.82], [-8.508, 12.348, 12.973], [1.663, 5.874, 12.841], [-3.414, 5.862, 12.848], [-2.283, 15.736, 14.806], [-2.1, 11.386, 15.043], [2.152, 12.948, 15.439], [-6.301, 18.38, 14.363], [-0.733, 20.401, 14.904], [-8.954, 21.486, 15.531], [-4.743, 22.903, 15.434], [-3.092, 18.546, 15.704], [-3.443, 13.543, 16.813], [0.85, 15.734, 15.641], [-6.205, 20.583, 16.732], [-7.041, 16.208, 16.62], [0.456, 11.018, 17.073], [-5.404, 25.712, 16.938], [0.056, 18.017, 19.128], [-0.673, 13.393, 19.128], [-1.403, 8.768, 19.128], [-3.591, 20.792, 19.128], [-4.321, 16.168, 19.128], [-7.239, 23.567, 19.128], [-7.968, 18.942, 19.128], [-1.646, 15.859, 20.74], [-2.375, 11.234, 20.74], [2.002, 13.084, 20.74], [-5.293, 18.634, 20.74], [-0.916, 20.484, 20.74], [-8.941, 21.409, 20.74], [-4.564, 23.259, 20.74], [-2.618, 18.326, 23.139], [-3.348, 13.701, 23.139], [1.029, 15.551, 23.139], [-6.266, 21.101, 23.139], [-6.995, 16.476, 23.139], [0.3, 10.926, 23.139], [-5.536, 25.726, 23.139], [0.056, 18.017, 24.752], [-0.673, 13.393, 24.752], [-1.403, 8.768, 24.752], [-3.591, 20.792, 24.752], [-4.321, 16.168, 24.752], [-7.239, 23.567, 24.752], [-7.968, 18.942, 24.752]]}, "structure_relaxed_by_DFT": {"cell_angstrom": [[5.106, 6.475, 0.0], [-10.213, 12.95, 0.0], [0.0, 0.0, 30.251]], "elements": ["Si", "Si", "Si", "Si", "Si", "Si", "Si", "Si", "Ni", "Ni", "Ni", "Ni", "Ni", "Ni", "Ni", "Ni", "Ni", "Ni", "Ni", "Ni", "Ni", "Ni", "Ni", "Ni", "Si", "Si", "Si", "Si", "Si", "Si", "Si", "Si", "Si", "Si", "Si", "Si", "Si", "Si", "Si", "Si", "Ni", "Ni", "Ni", "Ni", "Ni", "Ni", "Ni", "Ni", "Ni", "Ni", "Ni", "Ni", "Ni", "Ni", "Ni", "Ni", "Si", "Si", "Si", "Si", "Si", "Si", "Si", "Si", "Si", "Si", "Si", "Si", "Si", "Si", "Si", "Si", "Ni", "Ni", "Ni", "Ni", "Ni", "Ni", "Ni", "Ni", "Ni", "Ni", "Ni", "Ni", "Ni", "Ni", "Ni", "Ni", "Si", "Si", "Si", "Si", "Si", "Si", "Si", "Si", "Bi", "Bi", "Bi", "Bi", "Bi", "Bi", "Bi", "Bi", "Bi", "Bi", "Bi", "Bi", "Bi", "Bi", "Bi", "Bi", "Bi", "Bi", "Bi", "Bi", "Bi", "Bi", "Bi", "Bi", "Bi", "Bi", "Bi", "Bi", "Bi", "Bi", "Bi", "Bi", "Bi", "Bi", "Bi", "Bi", "Bi", "Bi", "Bi", "Bi", "Bi", "Bi"], "positions_angstrom": [[-1.682, 9.286, 5.5], [-6.788, 9.286, 5.5], [-6.788, 15.76, 5.5], [-1.682, 2.811, 5.5], [-0.868, 12.524, 5.501], [-5.974, 12.524, 5.501], [4.239, 6.049, 5.501], [-0.868, 6.049, 5.501], [-5.103, 7.994, 6.281], [-5.103, 14.469, 6.281], [0.003, 1.52, 6.281], [0.003, 7.994, 6.281], [-2.553, 11.231, 6.278], [-7.66, 11.231, 6.278], [2.553, 4.756, 6.278], [-2.553, 4.756, 6.278], [-0.064, 10.596, 6.485], [-5.17, 10.596, 6.485], [-5.17, 17.071, 6.485], [-0.064, 4.122, 6.485], [-2.487, 7.359, 6.486], [-2.487, 13.834, 6.486], [-7.593, 13.834, 6.486], [2.62, 7.359, 6.486], [-4.177, 12.526, 7.211], [-9.283, 12.526, 7.211], [0.93, 6.051, 7.211], [-4.177, 6.051, 7.211], [-3.479, 9.289, 7.211], [-3.479, 15.764, 7.211], [1.627, 2.815, 7.211], [1.627, 9.289, 7.211], [-1.606, 10.757, 8.248], [-6.713, 10.757, 8.248], [-6.713, 17.232, 8.248], [-1.606, 4.282, 8.248], [-0.946, 7.519, 8.248], [-0.946, 13.994, 8.248], [-6.053, 13.994, 8.248], [4.16, 7.519, 8.248], [-5.066, 9.448, 8.989], [-5.066, 15.923, 8.989], [0.041, 2.973, 8.989], [0.041, 9.448, 8.989], [-2.594, 12.686, 8.989], [-7.7, 12.686, 8.989], [2.513, 6.211, 8.989], [-2.594, 6.211, 8.989], [-0.044, 12.122, 9.325], [-5.149, 12.12, 9.314], [-5.143, 18.586, 9.319], [-0.047, 5.651, 9.316], [-2.506, 8.889, 9.313], [-2.516, 15.355, 9.335], [-7.623, 15.354, 9.328], [2.604, 8.891, 9.316], [-4.153, 7.569, 10.054], [-4.163, 14.033, 10.113], [-9.264, 14.031, 10.097], [0.95, 7.572, 10.05], [-3.502, 10.806, 10.058], [-3.5, 17.278, 10.084], [1.591, 4.329, 10.062], [1.596, 10.804, 10.072], [-0.908, 9.054, 11.128], [-6.002, 9.053, 11.132], [-6.03, 15.538, 11.104], [-0.894, 2.593, 11.142], [-1.617, 12.299, 11.112], [-6.728, 12.312, 11.135], [3.482, 5.841, 11.064], [-1.642, 5.824, 11.113], [-5.03, 10.994, 11.826], [-5.047, 17.492, 11.886], [0.072, 4.538, 11.821], [0.08, 10.984, 11.864], [-2.628, 7.769, 11.804], [-2.616, 14.243, 11.868], [-7.721, 14.233, 11.879], [2.501, 7.766, 11.775], [-2.539, 10.35, 12.008], [-7.63, 10.368, 12.05], [2.574, 3.896, 12.001], [-2.542, 3.887, 12.033], [-0.004, 7.124, 12.01], [-5.105, 7.124, 12.021], [-5.125, 13.632, 12.15], [-0.006, 0.654, 12.107], [-4.196, 9.071, 12.911], [-4.254, 15.612, 12.885], [0.904, 2.632, 12.866], [0.916, 9.048, 12.846], [-3.428, 12.308, 12.817], [-8.509, 12.322, 12.961], [1.651, 5.86, 12.826], [-3.432, 5.853, 12.837], [-2.308, 15.75, 14.819], [-2.118, 11.34, 15.032], [2.147, 12.949, 15.403], [-6.27, 18.465, 14.31], [-0.798, 20.42, 14.838], [-8.879, 21.411, 15.469], [-4.677, 22.956, 15.395], [-3.129, 18.559, 15.725], [-3.48, 13.53, 16.721], [0.814, 15.709, 15.648], [-6.091, 20.631, 16.711], [-6.976, 16.264, 16.569], [0.446, 10.953, 16.947], [-5.411, 25.669, 16.86], [0.078, 18.007, 18.955], [-0.651, 13.382, 18.955], [-1.381, 8.757, 18.955], [-3.569, 20.782, 18.955], [-4.299, 16.157, 18.955], [-7.217, 23.556, 18.955], [-7.946, 18.932, 18.955], [-1.624, 15.848, 20.568], [-2.354, 11.224, 20.568], [2.023, 13.073, 20.568], [-5.272, 18.623, 20.568], [-0.895, 20.473, 20.568], [-8.919, 21.398, 20.568], [-4.542, 23.248, 20.568], [-2.597, 18.315, 22.966], [-3.326, 13.69, 22.966], [1.051, 15.54, 22.966], [-6.244, 21.09, 22.966], [-6.974, 16.465, 22.966], [0.321, 10.915, 22.966], [-5.515, 25.715, 22.966], [0.078, 18.007, 24.579], [-0.651, 13.382, 24.579], [-1.381, 8.757, 24.579], [-3.569, 20.782, 24.579], [-4.299, 16.157, 24.579], [-7.217, 23.556, 24.579], [-7.946, 18.932, 24.579]]}, "work_of_adhesion_is_capped": "The calculated work to part is larger than the metal's own work of cohesion, so the work of adhesion is the latter. The work to part is the interface's, and a margin of under about 0.1 J/m² doesn't settle which would break first.", "run_times": ["search of a film's placings with PET-MAD (138 atoms): 98 s on 16 vCPUs (Intel Xeon).", "r²SCAN+rVV10 relaxation of a slab, 5 runs (42 to 138 atoms): 30 to 632 s each on 16 vCPUs (AMD EPYC, Intel Xeon)."]}